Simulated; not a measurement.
{"formula": "Bi2OS2", "space_group": "Cmc2_1", "property": "surface energy and band edges", "of": {"face": "(1 0 0)", "termination": "Bi2OS2, with Bi2OS2 at 1.96 Å beneath it as cut"}, "method": {"name": "r²SCAN on a slab, with HSE06 for the band edges that are marked so", "program": "dft", "known_error": "In our tests on ten faces, ionisation energies were on average 0.4 eV off in HSE06 and 0.8 in r²SCAN, and up to 1.1 and 1.7 too low (MgO), and seven faces' affinities 0.3 and 0.4 eV off on average, and up to 0.9 and 1.2; the surface energy is untested."}, "notes": ["The cut breaks 10.4 Bi–S (2.71 to 2.98 Å) and 3.5 Bi–O (2.32 Å) bonds per nm², besides 3.5 Bi–S (3.40 Å) contacts, for the two new faces together.", "The slab is bare and stoichiometric. A learned potential (PET-OMat) chose its cut and starting positions, from which r²SCAN relaxed it, with its middle held. A reconstruction may have been missed.", "The remaining notes are on the crystal's structure and ground state.", "Without spin–orbit coupling, the gap in r²SCAN of a compound of Pb, Bi or Po can be far wider than the real one, as it is in PbTe and Bi₂Te₃.", "With spin–orbit coupling a gap in r²SCAN is usually too narrow, so it needn't be nearer the real one than the gap without."], "caution": "Some of these results are doubtful; see the notes after them.", "structure": {"cell": {"a": 3.924, "b": 15.401, "c": 7.515}, "sites": [["Bi", "4a", 0, 0.0577, 0], ["Bi", "4a", 0, 0.3298, 0.1389], ["O", "4a", 0, 0.1005, 0.7203], ["S", "4a", 0, 0.2989, 0.5002], ["S", "4a", 0, 0.4545, 0.8685]], "relaxed_in": "r²SCAN", "starting_structure": "a calculated one from the Alexandria database", "slab": {"atoms": 90, "thickness_A": 17.7, "surface_cell": {"a": 7.52, "b": 15.4, "gamma": 90.0}}}, "values": {"surface_energy_J_per_m2": 0.48, "ionisation_energy_eV": 4.99, "electron_affinity_eV": 3.26, "ionisation_energy_hse06_eV": 5.21, "electron_affinity_hse06_eV": 3.16, "gap_at_face_eV": 1.72, "tensile_surface_stress_averaged_over_directions_N_per_m": -0.2, "outer_atoms_move_out_from_slab_middle_A": {"Bi": {"least": -0.19, "greatest": -0.02}, "O": -0.09, "S": {"least": -0.07, "greatest": 0.03}}}, "ground_state": {"method": "r²SCAN", "program": "dft", "energy_above_hull_meV_per_atom": 33, "magnetic_order": "none"}, "notes_on_the_results": {"notes": ["The surface stress isn't converged with thickness: a thinner slab gives 0.3 N/m.", "The values leave out spin–orbit coupling, which takes the crystal's gap from 1.72 to 1.00 eV, and can move both band edges.", "The remaining notes are on the crystal's structure and ground state.", "The crystal lies 33 meV per atom above another structure of this formula, one from the Materials Project in space group P4/nmm."]}, "run_times": {"this_property": ["The learned potential PET-OMat, first guess at the structure, which DFT may not use (10 atoms): 10 s on 4 vCPUs (AMD EPYC).", "The learned potential PET-OMat, screening and relaxations of candidate slabs, 3 runs (at most 128 atoms): from 40 s (1 face) to 5.0 min (14 faces) on 16 vCPUs (AMD EPYC), summing to 7.0 min.", "r²SCAN relaxation in a fixed cell, 8 runs (cell with vacuum): from 12 s (20 atoms, 15 k-points, 6 steps) to 1.8 min (90 atoms, 6 k-points, 10 steps) on 16 vCPUs (AMD EPYC), summing to 7.5 min.", "r²SCAN single point, 6 runs (6 k-points, cell with vacuum): from 17 s (50 atoms) to 39 s (90 atoms) on 16 vCPUs (AMD EPYC), summing to 3.0 min.", "r²SCAN single point, 9 runs: from 7 s (10 atoms, 60 k-points) to 41 s (50 atoms, 2 k-points, cell with vacuum) on 4 vCPUs (AMD EPYC), summing to 3.2 min.", "r²SCAN single point with band energies, 4 runs (cell with vacuum): from 22 s (30 atoms, 18 k-points, bands at 26 k-points) to 2.4 min (90 atoms, 6 k-points, bands at 14 k-points) on 16 vCPUs (AMD EPYC), summing to 6.9 min.", "r²SCAN single point with band energies (10 atoms, 48 k-points, bands at 1 k-point): 10 s on 4 vCPUs (AMD EPYC).", "HSE06 single point with band energies (10 atoms, 48 k-points, bands at 4 k-points): 27 s on 16 vCPUs (AMD EPYC).", "HSE06 single point, 4 runs (cell with vacuum): from 21 s (20 atoms, 8 k-points) to 83 s (50 atoms, 2 k-points) on 16 vCPUs (AMD EPYC), summing to 4.0 min.", "Together these used 7.9 vCPU-hours.", "These runs were for 4 cuts of its faces together."]}}